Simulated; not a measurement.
{"series": "Capture at the (+1/0) level of Li_Ga in β-Ga₂O₃, alone and with a neighbouring defect", "what_changes": "the neighbour", "about": "These values are gathered from the members' own records, and the series may have further members that aren't given here. A pair of members is compared in the methods that have both. The methods disagree on it if two put it in opposite orders, each by more than any stated margin, and it's otherwise too close to tell if one is within that margin. Signs are counted likewise. A percentage is null where the mean size is within the margin. Agreement between methods doesn't show that they're right.", "quantities": [{"quantity": "the level above the valence band, in eV", "methods_and_checks": ["DFT, in supercells of 120 to 224 sites, with the screened hybrid HSE06, r²SCAN with 1/ε∞ of exact exchange (DD-r²SCAN), the middle-range hybrid HISS and plain r²SCAN. Each has its own band edges and its own curves, along the line between the two charges' minima. A small v is a vacancy. HSE06's levels passed their lab check, missing 55 measured ones, mostly in Si, Ge and GaN, by 0.13 eV on average (10% of the gap), while HISS's and r²SCAN's failed it. HSE06's differences within a host missed by 0.14 eV, nearly their own mean size, its only three in oxides were about 0.4 eV too shallow, and no gate oxide or silicon nitride was checked."], "members": [{"member": "Li_Ga", "note": "It lies on site 1 of Ga's 2 kinds (4 O at a mean 1.84 Å in the crystal). Its own record has further notes.", "DD-r²SCAN": 1.93, "HISS": 1.77, "r²SCAN": 0.25}, {"member": "Li_Ga–v_O", "note": "It lies on site 1 of Ga's 2 kinds (4 O at a mean 1.84 Å in the crystal) and site 1 of O's 3 kinds (3 Ga at a mean 1.91 Å in the crystal). Its own record has further notes.", "DD-r²SCAN": 1.77, "HISS": 1.59, "r²SCAN": 0.24}, {"member": "Li_Ga–H_i", "note": "It lies on site 1 of Ga's 2 kinds (4 O at a mean 1.84 Å in the crystal). Its own record has further notes.", "DD-r²SCAN": 1.84, "HISS": 1.64, "r²SCAN": 0.33}, {"member": "Li_Ga–Li_Ga", "note": "It lies on site 1 of Ga's 2 kinds (4 O at a mean 1.84 Å in the crystal) and site 1 of Ga's 2 kinds (4 O at a mean 1.84 Å in the crystal). Its own record has further notes.", "DD-r²SCAN": 1.93, "HISS": 1.77, "r²SCAN": 0.27}, {"member": "Li_Ga–Li_i", "note": "It lies on site 1 of Ga's 2 kinds (4 O at a mean 1.84 Å in the crystal). Its own record has further notes.", "DD-r²SCAN": 1.77, "HISS": 1.58, "r²SCAN": 0.3}, {"member": "Be_Ga–Li_Ga", "note": "It lies on site 1 of Ga's 2 kinds (4 O at a mean 1.84 Å in the crystal) and site 1 of Ga's 2 kinds (4 O at a mean 1.84 Å in the crystal).", "DD-r²SCAN": 1.97, "HISS": 1.81, "r²SCAN": 0.31}, {"member": "F_O–Li_Ga", "note": "It lies on site 1 of Ga's 2 kinds (4 O at a mean 1.84 Å in the crystal) and site 1 of O's 3 kinds (3 Ga at a mean 1.91 Å in the crystal). Its own record has further notes.", "DD-r²SCAN": 1.86, "HISS": 1.67, "r²SCAN": 0.32}, {"member": "Al_Ga–Li_Ga", "note": "It lies on site 1 of Ga's 2 kinds (4 O at a mean 1.84 Å in the crystal) and site 2 of Ga's 2 kinds (6 O at a mean 2.00 Å in the crystal). Its own record has further notes.", "DD-r²SCAN": 1.88, "HISS": 1.7, "r²SCAN": 0.33}, {"member": "Li_Ga–Si_Ga", "note": "It lies on site 1 of Ga's 2 kinds (4 O at a mean 1.84 Å in the crystal) and site 1 of Ga's 2 kinds (4 O at a mean 1.84 Å in the crystal).", "DD-r²SCAN": 1.9, "HISS": 1.72, "r²SCAN": 0.27}, {"member": "Li_Ga–S_O", "note": "It lies on site 1 of Ga's 2 kinds (4 O at a mean 1.84 Å in the crystal) and site 1 of O's 3 kinds (3 Ga at a mean 1.91 Å in the crystal). +1 is never the stable charge. Its own record has further notes. In Li_Ga–S_O(+1), Li has left its site. In Li_Ga–S_O(0), Li has left its site.", "DD-r²SCAN": 2.77, "HISS": 2.68, "r²SCAN": 1.24}, {"member": "Cl_O–Li_Ga", "note": "It lies on site 1 of Ga's 2 kinds (4 O at a mean 1.84 Å in the crystal) and site 1 of O's 3 kinds (3 Ga at a mean 1.91 Å in the crystal). Its own record has further notes.", "DD-r²SCAN": 1.82, "HISS": 1.63, "r²SCAN": 0.31}, {"member": "Ca_Ga–Li_Ga", "note": "It lies on site 1 of Ga's 2 kinds (4 O at a mean 1.84 Å in the crystal) and site 2 of Ga's 2 kinds (6 O at a mean 2.00 Å in the crystal). Its own record has further notes. In Ca_Ga–Li_Ga(+1), Li has left its site. In Ca_Ga–Li_Ga(0), Li has left its site.", "DD-r²SCAN": 1.58, "HISS": 1.4}, {"member": "Li_Ga–Ti_Ga", "note": "It lies on site 1 of Ga's 2 kinds (4 O at a mean 1.84 Å in the crystal) and site 2 of Ga's 2 kinds (6 O at a mean 2.00 Å in the crystal). Its own record has further notes.", "DD-r²SCAN": 1.79, "HISS": 1.61, "r²SCAN": 0.27}, {"member": "Fe_Ga–Li_Ga", "note": "It lies on site 1 of Ga's 2 kinds (4 O at a mean 1.84 Å in the crystal) and site 2 of Ga's 2 kinds (6 O at a mean 2.00 Å in the crystal). Its own record has further notes.", "HISS": 1.68, "r²SCAN": 0.33}, {"member": "Li_Ga–Zn_Ga", "note": "It lies on site 1 of Ga's 2 kinds (4 O at a mean 1.84 Å in the crystal) and site 1 of Ga's 2 kinds (4 O at a mean 1.84 Å in the crystal). Its own record has further notes. The search for starts, in HSE06 or r²SCAN, met a state well under its own lowest Li_Ga–Zn_Ga(+1), at this charge or another, in which the host had rearranged further or another defect had formed. That state wasn't taken as a start.", "DD-r²SCAN": 1.94, "HISS": 1.78, "r²SCAN": 0.29}, {"member": "Li_Ga–Zr_Ga", "note": "It lies on site 1 of Ga's 2 kinds (4 O at a mean 1.84 Å in the crystal) and site 2 of Ga's 2 kinds (6 O at a mean 2.00 Å in the crystal). Its own record has further notes.", "DD-r²SCAN": 1.69, "HISS": 1.52, "r²SCAN": 0.15}, {"member": "In_Ga–Li_Ga", "note": "It lies on site 1 of Ga's 2 kinds (4 O at a mean 1.84 Å in the crystal) and site 2 of Ga's 2 kinds (6 O at a mean 2.00 Å in the crystal). +1 is never the stable charge. Its own record has further notes.", "DD-r²SCAN": 1.7, "HISS": 1.51}]}, {"quantity": "the mean of the two charges' relaxation energies, in eV", "methods_and_checks": ["DFT, in supercells of 120 to 224 sites, with the screened hybrid HSE06, r²SCAN with 1/ε∞ of exact exchange (DD-r²SCAN), the middle-range hybrid HISS and plain r²SCAN. Each has its own band edges and its own curves, along the line between the two charges' minima. A small v is a vacancy. These missed their lab check: 20 in HSE06, mostly in GaN, were too large by 0.17 eV on average (53% of their mean), as an offset and not a factor, though changes within a host were good to 28%."], "members": [{"member": "Li_Ga", "note": "It lies on site 1 of Ga's 2 kinds (4 O at a mean 1.84 Å in the crystal). Its own record has further notes. r²SCAN's rests on an extended curve.", "r²SCAN": 0.69}, {"member": "Li_Ga–v_O", "note": "It lies on site 1 of Ga's 2 kinds (4 O at a mean 1.84 Å in the crystal) and site 1 of O's 3 kinds (3 Ga at a mean 1.91 Å in the crystal). Its own record has further notes. r²SCAN's rests on an extended curve.", "DD-r²SCAN": 1.38, "HISS": 1.45, "r²SCAN": 0.93}, {"member": "Li_Ga–H_i", "note": "It lies on site 1 of Ga's 2 kinds (4 O at a mean 1.84 Å in the crystal). Its own record has further notes. r²SCAN's rests on an extended curve.", "DD-r²SCAN": 1.38, "HISS": 1.44}, {"member": "Li_Ga–Li_Ga", "note": "It lies on site 1 of Ga's 2 kinds (4 O at a mean 1.84 Å in the crystal) and site 1 of Ga's 2 kinds (4 O at a mean 1.84 Å in the crystal). Its own record has further notes. r²SCAN's rests on an extended curve.", "DD-r²SCAN": 1.45, "HISS": 1.52}, {"member": "Li_Ga–Li_i", "note": "It lies on site 1 of Ga's 2 kinds (4 O at a mean 1.84 Å in the crystal). Its own record has further notes. r²SCAN's rests on an extended curve.", "DD-r²SCAN": 1.36}, {"member": "Be_Ga–Li_Ga", "note": "It lies on site 1 of Ga's 2 kinds (4 O at a mean 1.84 Å in the crystal) and site 1 of Ga's 2 kinds (4 O at a mean 1.84 Å in the crystal). r²SCAN's rests on an extended curve.", "HISS": 1.5}, {"member": "F_O–Li_Ga", "note": "It lies on site 1 of Ga's 2 kinds (4 O at a mean 1.84 Å in the crystal) and site 1 of O's 3 kinds (3 Ga at a mean 1.91 Å in the crystal). Its own record has further notes. r²SCAN's rests on an extended curve.", "DD-r²SCAN": 1.4, "HISS": 1.46}, {"member": "Al_Ga–Li_Ga", "note": "It lies on site 1 of Ga's 2 kinds (4 O at a mean 1.84 Å in the crystal) and site 2 of Ga's 2 kinds (6 O at a mean 2.00 Å in the crystal). Its own record has further notes. r²SCAN's rests on an extended curve.", "r²SCAN": 0.66}, {"member": "Li_Ga–Si_Ga", "note": "It lies on site 1 of Ga's 2 kinds (4 O at a mean 1.84 Å in the crystal) and site 1 of Ga's 2 kinds (4 O at a mean 1.84 Å in the crystal). r²SCAN's rests on an extended curve."}, {"member": "Li_Ga–S_O", "note": "It lies on site 1 of Ga's 2 kinds (4 O at a mean 1.84 Å in the crystal) and site 1 of O's 3 kinds (3 Ga at a mean 1.91 Å in the crystal). +1 is never the stable charge. Its own record has further notes. In Li_Ga–S_O(+1), Li has left its site. In Li_Ga–S_O(0), Li has left its site.", "DD-r²SCAN": 1.27, "r²SCAN": 1.07}, {"member": "Cl_O–Li_Ga", "note": "It lies on site 1 of Ga's 2 kinds (4 O at a mean 1.84 Å in the crystal) and site 1 of O's 3 kinds (3 Ga at a mean 1.91 Å in the crystal). Its own record has further notes. r²SCAN's rests on an extended curve.", "HISS": 1.41}, {"member": "Ca_Ga–Li_Ga", "note": "It lies on site 1 of Ga's 2 kinds (4 O at a mean 1.84 Å in the crystal) and site 2 of Ga's 2 kinds (6 O at a mean 2.00 Å in the crystal). Its own record has further notes. In Ca_Ga–Li_Ga(+1), Li has left its site. In Ca_Ga–Li_Ga(0), Li has left its site. r²SCAN's rests on an extended curve.", "DD-r²SCAN": 1.38, "HISS": 1.45}, {"member": "Li_Ga–Ti_Ga", "note": "It lies on site 1 of Ga's 2 kinds (4 O at a mean 1.84 Å in the crystal) and site 2 of Ga's 2 kinds (6 O at a mean 2.00 Å in the crystal). Its own record has further notes. r²SCAN's rests on an extended curve.", "DD-r²SCAN": 1.4, "HISS": 1.46}, {"member": "Fe_Ga–Li_Ga", "note": "It lies on site 1 of Ga's 2 kinds (4 O at a mean 1.84 Å in the crystal) and site 2 of Ga's 2 kinds (6 O at a mean 2.00 Å in the crystal). Its own record has further notes. HISS's and r²SCAN's rest on an extended curve. In HISS Fe_Ga–Li_Ga(0) changes its electronic state on the way to the conduction band, probably as its remaining hole hops to the carrier's atom.", "HISS": 1.44}, {"member": "Li_Ga–Zn_Ga", "note": "It lies on site 1 of Ga's 2 kinds (4 O at a mean 1.84 Å in the crystal) and site 1 of Ga's 2 kinds (4 O at a mean 1.84 Å in the crystal). Its own record has further notes. r²SCAN's rests on an extended curve.", "DD-r²SCAN": 1.41}, {"member": "Li_Ga–Zr_Ga", "note": "It lies on site 1 of Ga's 2 kinds (4 O at a mean 1.84 Å in the crystal) and site 2 of Ga's 2 kinds (6 O at a mean 2.00 Å in the crystal). Its own record has further notes. r²SCAN's rests on an extended curve.", "DD-r²SCAN": 1.41, "HISS": 1.47}, {"member": "In_Ga–Li_Ga", "note": "It lies on site 1 of Ga's 2 kinds (4 O at a mean 1.84 Å in the crystal) and site 2 of Ga's 2 kinds (6 O at a mean 2.00 Å in the crystal). +1 is never the stable charge. Its own record has further notes. r²SCAN's rests on an extended curve.", "DD-r²SCAN": 1.39, "HISS": 1.45}]}, {"quantity": "the classical barrier to capturing an electron, in eV, where the level is in the gap and the curves give one under 2.5", "methods_and_checks": ["DFT, in supercells of 120 to 224 sites, with the screened hybrid HSE06, r²SCAN with 1/ε∞ of exact exchange (DD-r²SCAN), the middle-range hybrid HISS and plain r²SCAN. Each has its own band edges and its own curves, along the line between the two charges' minima. A small v is a vacancy. These missed their lab check: half of 16 in HSE06 were 0.12 to 2.3 eV where the measured activation energy is under 0.09, so a high one doesn't show that the real capture is slow."], "members": [{"member": "Li_Ga", "note": "It lies on site 1 of Ga's 2 kinds (4 O at a mean 1.84 Å in the crystal). Its own record has further notes. HSE06's is not found, as the level stops moving. DD-r²SCAN's and HISS's rest on an extended curve. In HSE06 the carrier moves to other atoms on the way to the conduction band, and the curves follow it."}, {"member": "Li_Ga–v_O", "note": "It lies on site 1 of Ga's 2 kinds (4 O at a mean 1.84 Å in the crystal) and site 1 of O's 3 kinds (3 Ga at a mean 1.91 Å in the crystal). Its own record has further notes."}, {"member": "Li_Ga–H_i", "note": "It lies on site 1 of Ga's 2 kinds (4 O at a mean 1.84 Å in the crystal). Its own record has further notes. HSE06's, DD-r²SCAN's and HISS's rest on an extended curve."}, {"member": "Li_Ga–Li_Ga", "note": "It lies on site 1 of Ga's 2 kinds (4 O at a mean 1.84 Å in the crystal) and site 1 of Ga's 2 kinds (4 O at a mean 1.84 Å in the crystal). Its own record has further notes."}, {"member": "Li_Ga–Li_i", "note": "It lies on site 1 of Ga's 2 kinds (4 O at a mean 1.84 Å in the crystal). Its own record has further notes. HSE06's, DD-r²SCAN's, HISS's and r²SCAN's rest on an extended curve."}, {"member": "Be_Ga–Li_Ga", "note": "It lies on site 1 of Ga's 2 kinds (4 O at a mean 1.84 Å in the crystal) and site 1 of Ga's 2 kinds (4 O at a mean 1.84 Å in the crystal). HSE06's is 0.6 to 0.8, by where the extension begins. DD-r²SCAN's, HISS's and r²SCAN's rest on an extended curve."}, {"member": "F_O–Li_Ga", "note": "It lies on site 1 of Ga's 2 kinds (4 O at a mean 1.84 Å in the crystal) and site 1 of O's 3 kinds (3 Ga at a mean 1.91 Å in the crystal). Its own record has further notes. HSE06's, DD-r²SCAN's and HISS's rest on an extended curve."}, {"member": "Al_Ga–Li_Ga", "note": "It lies on site 1 of Ga's 2 kinds (4 O at a mean 1.84 Å in the crystal) and site 2 of Ga's 2 kinds (6 O at a mean 2.00 Å in the crystal). Its own record has further notes. HSE06's is not found, as the level stops moving. DD-r²SCAN's and HISS's rest on an extended curve. In HSE06 the carrier moves to other atoms on the way to the conduction band, and the curves follow it."}, {"member": "Li_Ga–Si_Ga", "note": "It lies on site 1 of Ga's 2 kinds (4 O at a mean 1.84 Å in the crystal) and site 1 of Ga's 2 kinds (4 O at a mean 1.84 Å in the crystal). HSE06's is 0.8 to 1.3, by where the extension begins. DD-r²SCAN's, HISS's and r²SCAN's rest on an extended curve."}, {"member": "Li_Ga–S_O", "note": "It lies on site 1 of Ga's 2 kinds (4 O at a mean 1.84 Å in the crystal) and site 1 of O's 3 kinds (3 Ga at a mean 1.91 Å in the crystal). +1 is never the stable charge. Its own record has further notes. In Li_Ga–S_O(+1), Li has left its site. In Li_Ga–S_O(0), Li has left its site."}, {"member": "Cl_O–Li_Ga", "note": "It lies on site 1 of Ga's 2 kinds (4 O at a mean 1.84 Å in the crystal) and site 1 of O's 3 kinds (3 Ga at a mean 1.91 Å in the crystal). Its own record has further notes. HSE06's, DD-r²SCAN's, HISS's and r²SCAN's rest on an extended curve."}, {"member": "Ca_Ga–Li_Ga", "note": "It lies on site 1 of Ga's 2 kinds (4 O at a mean 1.84 Å in the crystal) and site 2 of Ga's 2 kinds (6 O at a mean 2.00 Å in the crystal). Its own record has further notes. In Ca_Ga–Li_Ga(+1), Li has left its site. In Ca_Ga–Li_Ga(0), Li has left its site. HSE06's, DD-r²SCAN's, HISS's and r²SCAN's rest on an extended curve."}, {"member": "Li_Ga–Ti_Ga", "note": "It lies on site 1 of Ga's 2 kinds (4 O at a mean 1.84 Å in the crystal) and site 2 of Ga's 2 kinds (6 O at a mean 2.00 Å in the crystal). Its own record has further notes. HSE06's, DD-r²SCAN's and HISS's rest on an extended curve."}, {"member": "Fe_Ga–Li_Ga", "note": "It lies on site 1 of Ga's 2 kinds (4 O at a mean 1.84 Å in the crystal) and site 2 of Ga's 2 kinds (6 O at a mean 2.00 Å in the crystal). Its own record has further notes. HSE06's and HISS's rest on an extended curve. In HISS Fe_Ga–Li_Ga(0) changes its electronic state on the way to the conduction band, probably as its remaining hole hops to the carrier's atom."}, {"member": "Li_Ga–Zn_Ga", "note": "It lies on site 1 of Ga's 2 kinds (4 O at a mean 1.84 Å in the crystal) and site 1 of Ga's 2 kinds (4 O at a mean 1.84 Å in the crystal). Its own record has further notes. HSE06's, DD-r²SCAN's, HISS's and r²SCAN's rest on an extended curve."}, {"member": "Li_Ga–Zr_Ga", "note": "It lies on site 1 of Ga's 2 kinds (4 O at a mean 1.84 Å in the crystal) and site 2 of Ga's 2 kinds (6 O at a mean 2.00 Å in the crystal). Its own record has further notes. HSE06's is 0.6 to 1.0, by where the extension begins. DD-r²SCAN's, HISS's and r²SCAN's rest on an extended curve. In HSE06 the range of the electron's barrier includes an extension from a point at which two orbitals seem to mix, which tends to be too high."}, {"member": "In_Ga–Li_Ga", "note": "It lies on site 1 of Ga's 2 kinds (4 O at a mean 1.84 Å in the crystal) and site 2 of Ga's 2 kinds (6 O at a mean 2.00 Å in the crystal). +1 is never the stable charge. Its own record has further notes."}]}, {"quantity": "the classical barrier to capturing a hole, in eV, where the level is in the gap and the curves give one under 2.5", "methods_and_checks": ["DFT, in supercells of 120 to 224 sites, with the screened hybrid HSE06, r²SCAN with 1/ε∞ of exact exchange (DD-r²SCAN), the middle-range hybrid HISS and plain r²SCAN. Each has its own band edges and its own curves, along the line between the two charges' minima. A small v is a vacancy. These missed their lab check: half of 16 in HSE06 were 0.12 to 2.3 eV where the measured activation energy is under 0.09, so a high one doesn't show that the real capture is slow."], "members": [{"member": "Li_Ga", "note": "It lies on site 1 of Ga's 2 kinds (4 O at a mean 1.84 Å in the crystal). Its own record has further notes. DD-r²SCAN's, HISS's and r²SCAN's rest on an extended curve.", "DD-r²SCAN": 0.07, "HISS": 0.02, "r²SCAN": 0.07}, {"member": "Li_Ga–v_O", "note": "It lies on site 1 of Ga's 2 kinds (4 O at a mean 1.84 Å in the crystal) and site 1 of O's 3 kinds (3 Ga at a mean 1.91 Å in the crystal). Its own record has further notes. HSE06's, DD-r²SCAN's, HISS's and r²SCAN's rest on an extended curve.", "DD-r²SCAN": 0.05, "HISS": 0.01, "r²SCAN": 0.09}, {"member": "Li_Ga–H_i", "note": "It lies on site 1 of Ga's 2 kinds (4 O at a mean 1.84 Å in the crystal). Its own record has further notes. DD-r²SCAN's, HISS's and r²SCAN's rest on an extended curve.", "DD-r²SCAN": 0.07, "HISS": 0.02, "r²SCAN": 0.07}, {"member": "Li_Ga–Li_Ga", "note": "It lies on site 1 of Ga's 2 kinds (4 O at a mean 1.84 Å in the crystal) and site 1 of Ga's 2 kinds (4 O at a mean 1.84 Å in the crystal). Its own record has further notes. HSE06's, DD-r²SCAN's, HISS's and r²SCAN's rest on an extended curve.", "DD-r²SCAN": 0.06, "HISS": 0.02, "r²SCAN": 0.06}, {"member": "Li_Ga–Li_i", "note": "It lies on site 1 of Ga's 2 kinds (4 O at a mean 1.84 Å in the crystal). Its own record has further notes. DD-r²SCAN's, HISS's and r²SCAN's rest on an extended curve.", "DD-r²SCAN": 0.06, "HISS": 0.01, "r²SCAN": 0.08}, {"member": "Be_Ga–Li_Ga", "note": "It lies on site 1 of Ga's 2 kinds (4 O at a mean 1.84 Å in the crystal) and site 1 of Ga's 2 kinds (4 O at a mean 1.84 Å in the crystal). DD-r²SCAN's, HISS's and r²SCAN's rest on an extended curve.", "DD-r²SCAN": 0.07, "HISS": 0.02, "r²SCAN": 0.09}, {"member": "F_O–Li_Ga", "note": "It lies on site 1 of Ga's 2 kinds (4 O at a mean 1.84 Å in the crystal) and site 1 of O's 3 kinds (3 Ga at a mean 1.91 Å in the crystal). Its own record has further notes. DD-r²SCAN's, HISS's and r²SCAN's rest on an extended curve.", "DD-r²SCAN": 0.07, "HISS": 0.02, "r²SCAN": 0.07}, {"member": "Al_Ga–Li_Ga", "note": "It lies on site 1 of Ga's 2 kinds (4 O at a mean 1.84 Å in the crystal) and site 2 of Ga's 2 kinds (6 O at a mean 2.00 Å in the crystal). Its own record has further notes. DD-r²SCAN's and r²SCAN's rest on an extended curve.", "DD-r²SCAN": 0.08, "HISS": 0.02, "r²SCAN": 0.04}, {"member": "Li_Ga–Si_Ga", "note": "It lies on site 1 of Ga's 2 kinds (4 O at a mean 1.84 Å in the crystal) and site 1 of Ga's 2 kinds (4 O at a mean 1.84 Å in the crystal). DD-r²SCAN's and r²SCAN's rest on an extended curve.", "DD-r²SCAN": 0.09, "HISS": 0.03, "r²SCAN": 0.07}, {"member": "Li_Ga–S_O", "note": "It lies on site 1 of Ga's 2 kinds (4 O at a mean 1.84 Å in the crystal) and site 1 of O's 3 kinds (3 Ga at a mean 1.91 Å in the crystal). +1 is never the stable charge. Its own record has further notes. In Li_Ga–S_O(+1), Li has left its site. In Li_Ga–S_O(0), Li has left its site. DD-r²SCAN's and r²SCAN's rest on an extended curve.", "r²SCAN": 0.02}, {"member": "Cl_O–Li_Ga", "note": "It lies on site 1 of Ga's 2 kinds (4 O at a mean 1.84 Å in the crystal) and site 1 of O's 3 kinds (3 Ga at a mean 1.91 Å in the crystal). Its own record has further notes. DD-r²SCAN's, HISS's and r²SCAN's rest on an extended curve.", "DD-r²SCAN": 0.07, "HISS": 0.02, "r²SCAN": 0.08}, {"member": "Ca_Ga–Li_Ga", "note": "It lies on site 1 of Ga's 2 kinds (4 O at a mean 1.84 Å in the crystal) and site 2 of Ga's 2 kinds (6 O at a mean 2.00 Å in the crystal). Its own record has further notes. In Ca_Ga–Li_Ga(+1), Li has left its site. In Ca_Ga–Li_Ga(0), Li has left its site. DD-r²SCAN's and r²SCAN's rest on an extended curve.", "DD-r²SCAN": 0.03, "HISS": 0.0}, {"member": "Li_Ga–Ti_Ga", "note": "It lies on site 1 of Ga's 2 kinds (4 O at a mean 1.84 Å in the crystal) and site 2 of Ga's 2 kinds (6 O at a mean 2.00 Å in the crystal). Its own record has further notes. DD-r²SCAN's, HISS's and r²SCAN's rest on an extended curve.", "DD-r²SCAN": 0.05, "HISS": 0.01}, {"member": "Fe_Ga–Li_Ga", "note": "It lies on site 1 of Ga's 2 kinds (4 O at a mean 1.84 Å in the crystal) and site 2 of Ga's 2 kinds (6 O at a mean 2.00 Å in the crystal). Its own record has further notes. HISS's and r²SCAN's rest on an extended curve.", "HISS": 0.02, "r²SCAN": 0.07}, {"member": "Li_Ga–Zn_Ga", "note": "It lies on site 1 of Ga's 2 kinds (4 O at a mean 1.84 Å in the crystal) and site 1 of Ga's 2 kinds (4 O at a mean 1.84 Å in the crystal). Its own record has further notes. DD-r²SCAN's, HISS's and r²SCAN's rest on an extended curve.", "DD-r²SCAN": 0.06, "HISS": 0.02, "r²SCAN": 0.09}, {"member": "Li_Ga–Zr_Ga", "note": "It lies on site 1 of Ga's 2 kinds (4 O at a mean 1.84 Å in the crystal) and site 2 of Ga's 2 kinds (6 O at a mean 2.00 Å in the crystal). Its own record has further notes. DD-r²SCAN's, HISS's and r²SCAN's rest on an extended curve.", "DD-r²SCAN": 0.03, "HISS": 0.0}, {"member": "In_Ga–Li_Ga", "note": "It lies on site 1 of Ga's 2 kinds (4 O at a mean 1.84 Å in the crystal) and site 2 of Ga's 2 kinds (6 O at a mean 2.00 Å in the crystal). +1 is never the stable charge. Its own record has further notes. HSE06's, DD-r²SCAN's, HISS's and r²SCAN's rest on an extended curve.", "DD-r²SCAN": 0.04, "HISS": 0.0}]}]}